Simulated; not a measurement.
{"formula": "Mg5Pd6Si", "space_group": "Cmmm", "property": "surface energy and work function", "of": {"face": "(0 0 1)", "termination": "half a plane of Mg, with 3 Pd at 1.62 Å beneath it as cut"}, "method": {"name": "r²SCAN on a slab", "program": "dft", "known_error": "In our r²SCAN tests, work functions were 0.2 eV too low on average and up to 0.7 (37 faces of 16 crystals), and five elements' mean surface energies within 21% of measurement; compounds' are untested."}, "notes": ["The surface stress is rough: in our test on one face of a metal, it went from 0.8 to 1.9 N/m with the mesh and the thickness.", "The cut leaves half of one plane on each side, and a face that ends in a whole plane can have very different values.", "The slab is bare and stoichiometric. A learned potential (PET-OMat) chose its cut and starting positions, from which r²SCAN relaxed it. A reconstruction may have been missed, and no other thickness was tried."], "values": {"surface_energy_J_per_m2": 1.45, "work_function_eV": 3.1, "tensile_surface_stress_averaged_over_directions_N_per_m": 1.0, "outer_atoms_move_out_from_slab_middle_A": {"Mg": -0.16}}, "structure": {"cell": {"a": 4.459, "b": 13.365, "c": 6.158}, "sites": [["Mg", "2a", 0, 0, 0], ["Mg", "4i", 0, 0.3305, 0], ["Mg", "4j", 0, 0.3287, 0.5], ["Pd", "4l", 0, 0.5, 0.2667], ["Pd", "8n", 0, 0.1563, 0.2605], ["Si", "2d", 0, 0, 0.5]], "relaxed_in": "r²SCAN", "starting_structure": "a calculated one from the Alexandria database", "slab": {"atoms": 48, "thickness_A": 12.3, "surface_cell": {"a": 7.04, "b": 8.92, "gamma": 71.6}}}, "ground_state": {"method": "r²SCAN", "program": "dft", "energy_above_hull_meV_per_atom": 10, "magnetic_order": "none"}, "notes_on_the_results": {"notes": ["The cut breaks 40.3 Mg–Pd (2.63 to 2.83 Å) and 16.8 Mg–Mg (3.08 to 3.18 Å) bonds per nm², besides 3.4 Mg–Si (3.08 Å) contacts, for the two new faces together.", "Another cut of this face gives 1.48 J/m², as the mean of its two sides."]}, "run_times": {"this_property": ["The learned potential PET-OMat, first guess at the structure, which DFT may not use (12 atoms): 8 s on 4 vCPUs (AMD EPYC).", "The learned potential PET-OMat, screening and relaxations of candidate slabs, 3 runs (at most 112 atoms): from 52 s (1 face) to 4.3 min (14 faces) on 16 vCPUs, summing to 6.1 min.", "r²SCAN relaxation in a fixed cell, 6 runs (cell with vacuum): from 36 s (48 atoms, 30 k-points, 5 steps) to 5.3 min (72 atoms, 20 k-points, 4 steps) on 16 vCPUs, summing to 12 min.", "r²SCAN single point, 12 runs: from 27 s (12 atoms, 1,144 k-points) to 6.3 min (72 atoms, 42 k-points, cell with vacuum) on 16 vCPUs, summing to 18 min.", "Together these used 9.8 vCPU-hours.", "These runs were for 6 cuts of its faces together."]}}